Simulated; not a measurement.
{"material": "amorphous SiO₂/largely crystalline HfO₂ with an oxide layer of 50% Ca and 50% Po", "family": "dipole layers between amorphous silica and largely crystalline hafnia", "design": {"dopant": "Ca", "codopant": "Po", "share": 50}, "added_cations_1e14_per_cm2": {"Ca": 3.63, "Po": 3.63}, "method": "Learned potentials made this structure. NEP89 quenched the two films, and PET-MAD relaxed them, and then, with every mass set to 25 u, melted the middle of the stack at 5000 K, held it at 3200 K for 4.5 ps, cooled it to 1400 K in 9 ps and then to 100 K, and relaxed it. r²SCAN at 500 eV (PAW, Γ point, dipole correction) then relaxed it for up to 12 steps, towards 0.12 eV/Å. Atoms tagged 0 stayed where the potentials put them, and those tagged 2 moved as one body. The undoped stacks' and crystalline oxides' values were calculated beforehand in the DFT code, with the same PAW files. A threshold shift is the vacuum step of a blank, which is the same stack with a layer of HfO₂, less this stack's.", "check_against_measurements": "This method missed its check: for six elements, differences between mean shifts were 0.32 V off, where 0.25 was allowed and predicting no change gives 0.44. That supports a large change's direction, and not its size. The other quantities are unchecked. No measured shift was compared for Ca. No measured shift was compared for Po.", "limits": "There is no silicon channel, gate metal or fixed charge, and the layer was put at the interface by hand. The potentials have no explicit long-range electrostatics. PET-MAD's energies favour large dipoles more than r²SCAN's do, so it probably exaggerates differences between layers. The slab's free faces can set its gap. The melt's height is fixed by an assumed volume for each oxide, which the added thickness mostly repeats.", "note": "This is one small glass. Its step scatters from glass to glass by 0.6 to 1.2 V, depending on the layer, so only the mean of many is a prediction. A state's shares are as the DFT code divides it among the atoms, and another division would give other shares.", "zero_of_the_shifts": "The blank only adds HfO₂ to HfO₂, which should shift nothing, yet its vacuum step lies 0.26 ± 0.05 V from that of the stack with no layer, for an unknown cause. So the zero of these shifts is unsure by about that much, and those from the blank were mostly more negative than the measured ones.", "threshold_shift_of_all_cells_V": {"mean": -0.968, "standard_error": 0.074, "cells": 127, "mean_from_the_stack_with_no_layer": -0.707}, "r2SCAN": {"vacuum_step_hafnia_less_silica_eV": 0.455, "slab_gap_eV": 1.671, "highest_filled_state_shares": {"O": 0.85, "Si": 0.0, "Hf": 0.05, "Ca": 0.0, "Po": 0.09}, "lowest_empty_state_shares": {"O": 0.47, "Si": 0.04, "Hf": 0.0, "Ca": 0.0, "Po": 0.48}, "threshold_shift_V": -1.421, "largest_force_left_eV_per_angstrom": 0.108, "dopants": {"Ca": {"effective_coordination_number": 5.31, "oxygen_bond_angstrom": 2.359, "share_of_its_oxygens_on_Si": 0.16, "share_of_its_oxygens_on_Hf": 0.79}, "Po": {"effective_coordination_number": 3.48, "oxygen_bond_angstrom": 2.063, "share_of_its_oxygens_on_Si": 0.28, "share_of_its_oxygens_on_Hf": 0.72}}, "Si_O_Si_bridges": 44, "oxygens_on_one_Si": 8, "O_O_bonds": 0}, "HSE06_on_that_structure": {"vacuum_step_hafnia_less_silica_eV": 0.432, "slab_gap_eV": 2.479}, "structure_from_the_learned_potentials": {"cell_angstrom": [10.5, 10.5, 29.0], "elements": "O Si Si Si O O O Si O O O O O O O Si O O Si Si O O Si O O Si O O Si O Si O Si O Si O O O Si O O O O O Si Si O O O Si O O O O Si O O Si O O O O O Si O Si O Si Si Si O O O O Hf O O O Hf Hf O Hf O Hf Hf O O Hf O O O O Hf O O O O Hf Hf O O O Hf O O Hf O O O O Hf O Hf Hf O O Hf Hf Hf O O O O O O O O O Hf O O Hf Hf Hf Hf O O O O Hf O O O O O Ca Po O O Ca O O O Ca O O Po O Po O O Ca O Po", "tags": "00010101100101010011101101110001011110000001000010010101011110101100010112121211111222221212111212222222112122211212121121221211112122121122211111111111111111111111", "positions_angstrom": [[7.743, 0.365, 5.499], [9.655, 6.299, 8.117], [7.18, 1.645, 6.374], [8.889, 6.771, 11.084], [1.966, 5.513, 5.701], [2.615, 3.972, 9.603], [10.245, 7.582, 7.332], [2.627, 9.26, 10.259], [0.939, 1.626, 11.053], [6.762, 8.245, 5.304], [7.498, 1.3, 7.952], [9.703, 10.423, 9.985], [8.402, 5.485, 7.467], [5.03, 7.648, 14.776], [0.429, 5.288, 8.039], [1.366, 0.301, 14.557], [3.124, 0.401, 6.725], [3.268, 7.054, 7.463], [2.076, 8.449, 12.931], [2.761, 4.152, 11.208], [6.004, 9.261, 18.184], [9.973, 4.476, 5.747], [4.469, 6.728, 10.945], [5.479, 7.221, 12.085], [5.882, 6.712, 7.292], [0.75, 5.751, 12.845], [8.428, 8.298, 11.354], [7.13, 10.143, 10.073], [1.796, 0.036, 7.595], [5.55, 1.588, 6.174], [4.544, 6.226, 8.05], [1.516, 8.91, 11.425], [3.195, 3.532, 8.142], [10.409, 5.331, 14.149], [2.359, 1.344, 11.737], [2.164, 1.0, 13.284], [6.825, 2.707, 11.471], [1.057, 1.199, 8.49], [6.973, 10.341, 8.501], [4.412, 6.795, 5.165], [4.245, 4.676, 7.667], [9.366, 8.758, 5.313], [4.045, 2.17, 8.25], [3.729, 5.404, 11.524], [7.913, 9.271, 5.893], [8.308, 4.665, 6.07], [7.144, 5.593, 5.266], [2.264, 9.379, 8.64], [1.147, 5.416, 18.174], [2.872, 6.86, 5.885], [5.365, 10.351, 8.143], [5.116, 6.208, 9.562], [7.734, 9.245, 7.542], [3.624, 7.993, 10.36], [6.051, 6.814, 5.68], [9.492, 2.614, 9.643], [7.751, 3.126, 6.044], [8.497, 9.877, 10.976], [1.334, 9.229, 14.116], [3.648, 8.86, 12.95], [1.904, 6.854, 13.166], [1.903, 3.441, 7.13], [9.188, 6.792, 9.515], [0.908, 4.65, 6.606], [1.401, 4.482, 12.036], [5.155, 8.27, 13.315], [0.64, 10.018, 6.624], [0.274, 8.526, 6.133], [4.538, 0.976, 7.292], [0.009, 1.338, 9.76], [1.712, 7.989, 5.495], [10.306, 0.801, 14.644], [0.556, 7.574, 20.036], [2.244, 5.786, 22.014], [0.046, 2.374, 19.647], [10.218, 2.29, 21.807], [9.085, 8.54, 14.302], [2.245, 9.286, 22.017], [4.909, 2.239, 19.611], [4.814, 5.784, 19.729], [6.704, 3.748, 15.771], [10.297, 5.558, 19.707], [3.912, 3.834, 15.909], [3.711, 9.285, 23.414], [6.375, 0.542, 22.312], [7.491, 2.293, 22.015], [4.963, 5.791, 21.83], [6.375, 7.54, 22.313], [7.628, 7.506, 16.478], [5.006, 0.539, 23.787], [3.629, 0.544, 19.706], [7.821, 4.042, 23.831], [10.275, 9.479, 19.638], [1.091, 4.023, 20.3], [6.054, 4.017, 20.193], [7.488, 9.291, 22.017], [7.932, 5.438, 11.292], [3.711, 2.284, 23.414], [8.968, 2.29, 23.395], [10.26, 7.54, 23.762], [7.82, 0.543, 23.83], [10.216, 5.789, 21.807], [3.71, 5.785, 23.412], [4.963, 9.29, 21.831], [3.589, 7.406, 19.632], [2.321, 0.499, 17.939], [2.563, 7.534, 23.831], [1.0, 0.558, 20.201], [2.563, 4.035, 23.83], [5.006, 7.536, 23.788], [1.131, 0.535, 22.295], [6.105, 7.518, 20.203], [2.663, 3.975, 17.523], [1.131, 4.035, 22.292], [3.539, 9.384, 17.714], [2.562, 0.534, 23.835], [7.255, 7.529, 18.417], [8.968, 5.789, 23.395], [9.182, 6.882, 15.451], [1.29, 2.448, 18.02], [10.261, 4.037, 23.763], [5.227, 1.176, 14.752], [10.258, 0.54, 23.763], [5.006, 4.038, 23.789], [6.179, 9.51, 13.35], [4.964, 2.292, 21.831], [3.848, 2.04, 17.701], [6.186, 0.586, 20.147], [4.557, 9.208, 19.601], [7.754, 5.797, 14.233], [2.246, 2.284, 22.017], [7.417, 0.342, 18.437], [1.13, 7.536, 22.292], [8.967, 9.289, 23.395], [5.256, 2.415, 16.201], [7.49, 5.79, 22.016], [8.652, 6.262, 18.896], [9.224, 3.816, 19.437], [7.821, 7.54, 23.829], [6.375, 4.041, 22.313], [10.216, 9.29, 21.807], [9.172, 0.966, 19.111], [7.435, 0.196, 16.444], [3.235, 5.985, 16.898], [9.069, 4.846, 16.369], [5.312, 5.765, 15.793], [8.494, 4.018, 14.66], [0.403, 7.309, 16.281], [3.204, 0.229, 10.832], [5.595, 1.009, 12.526], [5.919, 5.923, 18.062], [0.792, 9.676, 17.989], [2.19, 0.585, 15.892], [5.271, 9.556, 15.993], [3.719, 4.118, 19.184], [3.318, 2.686, 11.724], [7.738, 3.71, 10.094], [10.261, 6.52, 11.837], [1.9, 7.332, 17.659], [8.415, 0.324, 12.257], [8.43, 9.072, 19.039], [7.54, 4.238, 18.165], [6.339, 2.166, 18.084], [8.41, 10.39, 14.404]]}, "structure_after_r2SCAN": {"cell_angstrom": [10.5, 10.5, 29.0], "elements": "O Si Si Si O O O Si O O O O O O O Si O O Si Si O O Si O O Si O O Si O Si O Si O Si O O O Si O O O O O Si Si O O O Si O O O O Si O O Si O O O O O Si O Si O Si Si Si O O O O Hf O O O Hf Hf O Hf O Hf Hf O O Hf O O O O Hf O O O O Hf Hf O O O Hf O O Hf O O O O Hf O Hf Hf O O Hf Hf Hf O O O O O O O O O Hf O O Hf Hf Hf Hf O O O O Hf O O O O O Ca Po O O Ca O O O Ca O O Po O Po O O Ca O Po", "tags": "00010101100101010011101101110001011110000001000010010101011110101100010112121211111222221212111212222222112122211212121121221211112122121122211111111111111111111111", "positions_angstrom": [[7.743, 0.365, 5.499], [9.655, 6.299, 8.117], [7.18, 1.645, 6.374], [9.095, 6.807, 11.093], [1.966, 5.513, 5.701], [2.611, 3.992, 9.581], [10.245, 7.582, 7.332], [2.734, 9.269, 10.242], [1.084, 1.55, 11.096], [6.762, 8.245, 5.304], [7.498, 1.3, 7.952], [9.784, 10.416, 9.998], [8.402, 5.485, 7.467], [5.12, 7.472, 14.721], [0.429, 5.288, 8.039], [1.826, 0.305, 14.628], [3.124, 0.401, 6.725], [3.268, 7.054, 7.463], [2.353, 8.483, 12.943], [2.842, 4.15, 11.18], [6.493, 9.193, 18.144], [9.973, 4.476, 5.747], [4.556, 6.717, 10.912], [5.644, 7.146, 11.999], [5.882, 6.712, 7.292], [0.936, 5.856, 12.718], [8.596, 8.313, 11.386], [7.191, 10.1, 10.059], [1.796, 0.036, 7.595], [5.55, 1.588, 6.174], [4.544, 6.226, 8.05], [1.7, 8.992, 11.49], [3.195, 3.532, 8.142], [10.492, 5.514, 13.956], [2.565, 1.318, 11.702], [2.514, 0.961, 13.26], [7.018, 2.799, 11.644], [1.057, 1.199, 8.49], [6.973, 10.341, 8.501], [4.412, 6.795, 5.165], [4.245, 4.676, 7.667], [9.366, 8.758, 5.313], [4.045, 2.17, 8.25], [3.82, 5.393, 11.482], [7.913, 9.271, 5.893], [8.308, 4.665, 6.07], [7.144, 5.593, 5.266], [2.264, 9.379, 8.64], [1.566, 5.313, 18.105], [2.872, 6.86, 5.885], [5.365, 10.351, 8.143], [5.177, 6.172, 9.529], [7.734, 9.245, 7.542], [3.699, 7.968, 10.294], [6.051, 6.814, 5.68], [9.584, 2.621, 9.791], [7.751, 3.126, 6.044], [8.569, 9.893, 10.985], [1.759, 9.221, 14.226], [3.934, 8.84, 12.844], [2.13, 6.886, 13.093], [1.903, 3.441, 7.13], [9.088, 6.762, 9.489], [0.908, 4.65, 6.606], [1.502, 4.488, 12.018], [5.371, 8.134, 13.299], [0.64, 10.018, 6.624], [0.274, 8.526, 6.133], [4.538, 0.976, 7.292], [0.098, 1.331, 9.831], [1.712, 7.989, 5.495], [10.763, 0.798, 14.735], [1.078, 7.464, 19.903], [2.79, 5.68, 21.945], [0.513, 2.28, 19.612], [10.763, 2.185, 21.738], [9.593, 8.47, 14.265], [2.791, 9.181, 21.948], [5.433, 2.144, 19.585], [5.294, 5.672, 19.665], [7.007, 3.594, 15.662], [10.757, 5.445, 19.635], [4.228, 3.675, 15.873], [4.256, 9.18, 23.345], [6.921, 0.437, 22.243], [8.036, 2.188, 21.946], [5.508, 5.686, 21.761], [6.921, 7.435, 22.244], [7.954, 7.591, 16.396], [5.551, 0.434, 23.718], [4.169, 0.422, 19.712], [8.366, 3.937, 23.762], [10.761, 9.388, 19.58], [1.575, 3.923, 20.221], [6.581, 3.906, 20.101], [8.033, 9.186, 21.948], [8.301, 5.392, 11.476], [4.256, 2.179, 23.345], [9.513, 2.185, 23.326], [10.805, 7.435, 23.693], [8.365, 0.438, 23.761], [10.762, 5.684, 21.738], [4.255, 5.68, 23.343], [5.508, 9.185, 21.762], [4.06, 7.299, 19.604], [2.802, 0.407, 18.01], [3.108, 7.429, 23.762], [1.553, 0.458, 20.09], [3.108, 3.93, 23.761], [5.552, 7.431, 23.719], [1.676, 0.43, 22.226], [6.603, 7.413, 20.124], [3.085, 3.89, 17.567], [1.676, 3.93, 22.224], [3.985, 9.263, 17.716], [3.108, 0.43, 23.766], [7.729, 7.415, 18.358], [9.513, 5.684, 23.326], [9.56, 6.841, 15.494], [1.72, 2.332, 17.977], [10.806, 3.932, 23.694], [5.714, 0.92, 14.856], [10.804, 0.435, 23.694], [5.552, 3.934, 23.72], [6.482, 9.269, 13.432], [5.509, 2.187, 21.762], [4.29, 1.961, 17.761], [6.744, 0.513, 20.099], [5.056, 9.08, 19.577], [7.832, 5.852, 14.309], [2.791, 2.179, 21.948], [7.927, 0.219, 18.424], [1.676, 7.431, 22.224], [9.512, 9.184, 23.326], [5.588, 2.274, 16.189], [8.035, 5.685, 21.947], [9.17, 6.153, 18.678], [9.685, 3.71, 19.37], [8.366, 7.434, 23.76], [6.921, 3.936, 22.244], [10.761, 9.185, 21.738], [9.663, 0.82, 19.139], [8.171, -0.001, 16.415], [3.739, 5.867, 17.045], [9.397, 4.746, 16.207], [5.637, 5.627, 15.754], [8.652, 4.093, 14.496], [0.766, 7.202, 16.338], [3.358, 0.237, 10.719], [6.086, 0.807, 12.662], [6.409, 5.807, 17.995], [1.281, 9.547, 17.927], [2.702, 0.602, 15.914], [5.825, 9.284, 15.947], [4.196, 4.003, 19.218], [3.438, 2.704, 11.638], [7.887, 3.761, 10.252], [10.6, 6.629, 11.566], [2.346, 7.268, 17.684], [8.423, 0.362, 12.23], [8.92, 8.942, 18.999], [8.005, 4.111, 18.077], [6.808, 2.001, 17.962], [8.939, 10.31, 14.494]]}, "run_times": ["melt and quench of 2 cells with the learned potential PET-MAD, 64 runs (164 atoms): 1,978 to 8,835 s each on 4 vCPUs (AMD EPYC, Intel Xeon).", "r²SCAN relaxation, 127 runs (164 atoms): 495 to 2,556 s each on 16 vCPUs (AMD EPYC, Intel Xeon).", "HSE06 single point, 4 runs (164 atoms): 1,406 to 2,789 s each on 16 vCPUs (Intel Xeon)."]}